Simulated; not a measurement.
{"formula": "Ba3ThSe7", "space_group": "Imm2", "property": "relaxed structure and ground state", "method": {"name": "rVV10", "program": "VASP 6.6.1", "in_general": "The crystal is relaxed with density functional theory in VASP, a plane-wave PAW code, using rVV10, a nonlocal van der Waals functional, with spin. DFT starts from a learned potential's guess (PET-MAD or PET-OMat) where that lies near the starting structure, and from the starting structure too where the guess goes far. A few collinear magnetic orders are tried wherever a moment survives, and the relaxation keeps the starting symmetry unless such an order lowers it. All this is at 0 K, for perfectly ordered crystals, without zero-point energy, spin–orbit coupling or a Hubbard U. VASP gives the energies, forces and stresses, and our own optimiser moves the atoms and the cell, with the stress corrected for the finite cutoff."}, "notes": ["Thorium has no stable isotope, so this crystal is radioactive."], "values": {"volume_Å3_per_atom": 32.52, "density_g_per_cm3": 5.56, "formation_energy_eV_per_atom": -1.664, "band_gap_eV": 0.66, "least_direct_gap_eV": 0.68, "magnetic_order": "none"}, "structure": {"cell": {"a": 5.886, "b": 12.613, "c": 9.636}, "sites": [["Ba", "2a", 0, 0, 0], ["Ba", "4d", 0, 0.261, 0.2919], ["Th", "2b", 0, 0.5, 0.9076], ["Se", "2a", 0, 0, 0.3502], ["Se", "4c", 0.2916, 0, 0.6989], ["Se", "4d", 0, 0.2655, 0.9477], ["Se", "4d", 0, 0.4028, 0.6112]], "relaxed_in": "rVV10", "starting_structure": "a calculated one from the Materials Project", "before_relaxation": {"space_group": "Imm2", "cell": {"a": 5.867, "b": 12.618, "c": 9.625}, "sites": [["Ba", "2a", 0, 0, 0], ["Ba", "4d", 0, 0.2606, 0.2925], ["Th", "2b", 0, 0.5, 0.9085], ["Se", "2a", 0, 0, 0.35], ["Se", "4c", 0.2969, 0, 0.6985], ["Se", "4d", 0, 0.268, 0.9487], ["Se", "4d", 0, 0.4057, 0.614]]}}, "notes_on_the_results": {"notes": ["Relaxed Ba₃ThSe₇: space group Imm2, 11 atoms in the primitive cell, 32.52 Å³ per atom, 5.56 g/cm³", "Neighbours: Ba1 has 9 Se (4 at 3.36, 3 at 3.37 and 2 at 3.39 Å). Ba2 has 9 Se (7 at 3.32 to 3.56 and 2 at 3.99 Å). Th has 8 Se at 2.98 to 3.11 Å. Se1 has 2 Th at 2.99 Å (159° apart) and 3 Ba (2 at 3.34 and 1 at 3.37 Å). Se2 has 1 Se at 2.45 Å, 1 Th at 3.06 Å and 3 Ba (1 at 3.37 and 2 at 3.38 Å). Se3 has 1 Th at 2.98 Å and 4 Ba (3 at 3.32 and 1 at 3.39 Å). Se4 has 1 Se at 2.45 Å, 1 Th at 3.11 Å and 5 Ba (2 at 3.36, 1 at 3.56 and 2 at 3.99 Å).", "Formation energy: −1.664 eV per atom, from bcc Ba (space group Im-3m), fcc Th (space group Fm-3m) and trigonal Se (space group P3_121).", "Magnetism: no moments survive from a start with parallel spins.", "Band gap (rVV10): 0.66 eV, indirect, from a point near k = (0.54, 0, 0) to the zone-boundary point k = (0.5, 0.5, 0). At their nearest, the two edges' k-points lie 0.25 Å⁻¹ apart. The least direct gap is 0.68 eV, at a point near k = (0.5, 0.06, 0). Here k is in the reciprocal axes of the conventional cell."]}, "run_times": {"this_calculation": ["VASP, rVV10 single point, 2 runs (11 atoms): 69 s (3×3×3 k-mesh, spin-polarised, light settings) and 2.6 min (72 k-points) on 16 vCPUs (Intel Xeon).", "The learned potential PET-OMat, finite-difference Hessian to precondition DFT's relaxation, 2 runs (11 atoms): 10 to 12 s each on 4 vCPUs (Intel Xeon).", "VASP, rVV10 relaxation, 2 runs (11 atoms): 3.2 min (3×3×3 k-mesh, 4 steps) and 4.4 min (72 k-points, 3 steps) on 16 vCPUs (AMD EPYC).", "VASP, rVV10 single point with band energies (11 atoms, 72 k-points, bands at 132 k-points): 6.0 min on 16 vCPUs (AMD EPYC).", "Together these used 4.7 vCPU-hours."]}}